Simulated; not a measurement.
{"formula": "SrTiGe3", "space_group": "P6_3/mmc", "property": "orbital make-up of the electronic states", "method": {"name": "r²SCAN, with Löwdin's projections of the states", "program": "our DFT code", "known_error": "In our tests on 61 crystals, our DFT code and VASP agreed within 0.05 eV on a centre and 1 point on a share nine times in ten, but another choice of orbitals often changes a share by 10 to 60% of itself, and typically moves a centre by 0.1 eV, or by 0.3 for an early metal's d and 0.7 for a metal's p."}, "notes": ["Our DFT code projects the states on free atoms' orbitals, made orthogonal by Löwdin's method, and our own script averages over energy, so counts and shares are approximate.", "A shell's centre is the mean energy of the middle 80% of its filled states, over all its element's atoms, and its marks are the means around their 10% and 90% points. Its count includes its share of the bonds, so a formally empty shell has one too.", "Energies are from the Fermi level, and states are counted down to −17 eV. A shell may have gaps between its marks, so its centre is a mean and needn't be a level. Weight in a distant band can pull a mark far out, and the centre too.", "Densities of states are of both spins, and are converged to about 5%, except beside narrow peaks and in dips. Those at the Fermi level are averaged over about 0.1 eV, so beside a steep edge they take in its tail.", "The rest of the states lies in shells that aren't named, such as most elements' outer s, or in no orbital, as between the atoms. Most metals' empty p shells aren't projected on, so their neighbours' counts and shares take in part of that weight.", "The empty d shell of Sr is projected on for the shares, and not for the counts.", "The d shell of Sr is wide enough to take in part of the neighbours' states, so its weight at the Fermi level can be too high."], "caution": "The crystal's structure or ground state is in some doubt; see the notes after the results.", "values": {"filled_shells": {"Ti 3d": {"electrons_per_atom": 2.9, "centre_eV": -1.23, "lower_mark_eV": -4.5, "upper_mark_eV": -0.2}, "Ge 4s": {"electrons_per_atom": 1.5, "centre_eV": -8.1, "lower_mark_eV": -10.6, "upper_mark_eV": -5.1}, "Ge 4p": {"electrons_per_atom": 3.1, "centre_eV": -2.21, "lower_mark_eV": -6.3, "upper_mark_eV": -0.4}}, "states_at_the_fermi_level_per_eV_per_atom": 0.45, "mean_states_per_eV_per_atom_in_ranges_from_the_fermi_level": {"−1.5 to 0 eV": 0.72, "−0.3 to 0 eV": 0.97, "0 to 0.3 eV": 0.27, "0 to 1.5 eV": 0.33}, "shares_at_the_fermi_level_percent": {"Ti 3d": 53, "Ge 4p": 38, "Sr 4d": 6, "Ge 4s": 1, "the rest": 2}, "states_at_the_fermi_level_per_eV_per_atom_of_its_element": {"Sr 4d": 0.13, "Ti 3d": 1.18, "Ge 4s": 0.008, "Ge 4p": 0.29}}, "structure": {"cell": {"a": 6.323, "c": 6.07}, "sites": [["Sr", "2c", "1/3", "2/3", 0.25], ["Ti", "2a", 0, 0, 0], ["Ge", "6h", 0.8019, 0.6038, 0.25]], "relaxed_in": "r²SCAN", "starting_structure": "a calculated one from the Alexandria database"}, "ground_state": {"method": "r²SCAN", "program": "our DFT code", "energy_above_hull_meV_per_atom": 76, "magnetic_order": "ferromagnetic", "kind_of_order_is_decided_in_this_method": false}, "notes_on_the_results": {"notes": ["Within 1.5 eV of the Fermi level the density of states, per eV and atom and averaged over about 0.1 eV, is highest (1.19) at −0.25 eV. It stays above half of that from −0.68 to −0.03 eV. Within 1.5 eV of the Fermi level it is lowest (0.17) at +0.45 eV.", "The remaining notes are on the crystal's structure and ground state.", "The magnetic order is undecided, since the lowest states are too close to rank with confidence. DFT often gives a metal weak moments that the real one lacks, so this one's may not be real."]}, "run_times": {"this_property": ["Our DFT code, r²SCAN single point with density of states, 4 runs (10 atoms, 1,584-point k-mesh for the density of states, spin-polarised): from 28 s (294 k-points) to 58 s (900 k-points) on 16 vCPUs (AMD EPYC), summing to 3.0 min.", "Of these, the runs added for the analysis of the shells (methods run: r²SCAN) used 26 vCPU-minutes.", "Of these, the runs added for the analysis of the Fermi level (methods run: r²SCAN) used 22 vCPU-minutes.", "A calculation may also rest on runs that weren't added for it."]}}